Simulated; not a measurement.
{"material": "amorphous Ta₄₈Hf₄₀Si₁₂ oxide", "nominal_atomic_percent": {"Hf": 12.35, "O": 69.14, "Si": 3.7, "Ta": 14.81}, "how_its_cells_were_made": "The learned potential PET-MAD-S 1.6 cooled 6 melts of about 99 atoms (starting temperature 4300 to 4500 K) at 94 to 99 K/ps, with its pressure corrected to DFT's, to 45% of their starting temperature, and then to 300 K in a few ps. VASP, in r²SCAN+rVV10 without spin, then relaxed each glass's atoms and volume at 0 K. Springs kept the hot anions from pairing. So fast a quench leaves more disorder than a real glass has, and the composition may really crystallise or unmix.", "cell": "Number 6 of 6. One cell's values scatter about the glass's.", "atoms_in_the_cell": {"Hf": 12, "O": 67, "Si": 4, "Ta": 14}, "structure": {"method": "A learned potential's quench, last relaxed in r²SCAN+rVV10 by our DFT code.", "cubic_cell_side_angstrom": 11.091, "positions_angstrom": {"Hf": [[1.94, 5.18, 4.4], [10.21, 11.03, 0.18], [0.38, 2.73, 10.75], [7.46, 6.23, 4.26], [1.7, 2.21, 5.84], [4.41, 6.33, 9.42], [3.01, 3.15, 2.23], [0.75, 8.59, 9.09], [5.36, 2.9, 10.37], [1.46, 5.45, 8.06], [7.03, 6.59, 0.68], [7.33, 10.12, 1.64]], "O": [[5.62, 9.79, 0.38], [11.01, 1.43, 6.27], [2.97, 1.29, 1.66], [4.1, 6.44, 0.38], [1.93, 10.04, 8.5], [6.29, 3.5, 6.88], [1.38, 4.37, 6.29], [5.64, 4.63, 9.27], [3.84, 8.38, 6.54], [6.81, 4.19, 4.17], [9.59, 10.19, 5.65], [9.94, 4.05, 0.35], [5.83, 7.2, 4.84], [4.64, 3.74, 1.03], [8.19, 10.73, 10.91], [2.44, 5.61, 9.86], [6.96, 9.71, 5.99], [8.83, 6.59, 10.89], [3.79, 2.37, 5.86], [5.59, 10.77, 2.77], [8.69, 5.9, 2.54], [4.82, 2.92, 3.3], [4.13, 10.5, 5.01], [5.84, 6.5, 7.56], [6.86, 1.9, 9.36], [1.73, 3.84, 0.73], [7.86, 5.57, 6.16], [8.58, 4.78, 8.8], [9.1, 1.4, 4.56], [1.71, 8.02, 10.74], [6.21, 7.43, 10.17], [0.3, 4.08, 9.2], [2.65, 6.91, 5.13], [4.24, 4.92, 5.18], [6.15, 5.88, 2.48], [0.25, 6.04, 0.68], [3.41, 5.82, 7.61], [1.3, 7.59, 7.24], [6.99, 4.45, 0.53], [8.62, 0.89, 7.26], [9.7, 1.42, 9.86], [10.99, 6.61, 8.96], [1.74, 9.36, 5.15], [5.57, 1.31, 0.64], [2.21, 1.55, 7.68], [7.04, 10.05, 8.74], [1.97, 3.24, 3.97], [9.1, 0.03, 2.04], [7.64, 2.51, 2.26], [7.63, 10.06, 3.76], [2.94, 9.99, 2.77], [2.85, 5.2, 2.53], [4.48, 10.89, 9.09], [4.1, 8.25, 9.06], [1.91, 0.74, 4.47], [1.16, 0.92, 10.36], [3.64, 2.21, 9.87], [7.51, 8.24, 1.68], [10.21, 3.5, 3.0], [0.28, 5.8, 3.54], [10.7, 1.7, 1.27], [0.27, 9.82, 1.4], [3.1, 10.25, 0.16], [10.43, 9.7, 9.74], [8.62, 7.81, 4.79], [2.11, 7.48, 2.07], [6.25, 1.4, 5.11]], "Si": [[2.29, 8.2, 6.1], [9.62, 0.72, 5.97], [2.64, 10.45, 4.33], [8.32, 9.34, 5.1]], "Ta": [[7.04, 4.97, 7.71], [9.92, 5.4, 10.01], [5.96, 10.74, 4.74], [6.24, 3.97, 2.23], [4.35, 0.11, 1.32], [9.29, 1.84, 2.74], [4.55, 6.65, 6.09], [5.5, 9.38, 9.6], [2.68, 0.58, 9.15], [5.28, 3.18, 5.23], [1.92, 9.12, 1.24], [10.32, 5.17, 2.13], [8.1, 0.61, 9.09], [2.32, 5.99, 0.79]]}}, "density": {"method": "The volume that VASP's r²SCAN+rVV10 gave after the learned potential's quench.", "known_error": "It was 4% from the measured density (root mean square) in 45 oxide glasses and dense films.", "g_per_cm3": 7.13}, "thermal_conductivity": {"method": "Calculated by the harmonic theory of Allen and Feldman, in r²SCAN+rVV10 without spin, by our plane-wave PAW DFT code. That relaxed the cell's atoms again at its volume, to 0.003 eV/Å, and found its force constants by perturbation theory, at 500 eV and Γ. They were interpolated to 4×4×4 wavevectors, with the long-ranged forces of the Born charges. A mode's diffusivity sums its couplings to the others by the heat flux, and we gave that sum's delta function a Gaussian's standard deviation of 1.2 meV, which is four spacings of the lower half of the modes. The modes have Bose–Einstein statistics, and the structure is frozen at every temperature. Anharmonicity, the long free paths of sound waves, any electrons' heat and a film's interfaces are left out.", "known_error": "It usually reads low, and it failed its check on films. For about 55 bulk oxide glasses at room temperature, it gave a median 0.8 of the measured value, and 0.65 to 1.1 for eight in ten. About a quarter of those were measured as diffusivities, which we multiplied by our own heat capacities. For 19 oxide and nitride films the median was 0.8 too, but that range was 0.5 to 1.6, and it predicted the changes between one laboratory's films no better than assuming none. In–Zn and In–Ga–Zn oxides read 0.45 to 0.75, and no oxide of Hf or Zr could be checked. Other temperatures are nearly unchecked, and the cold values can be much lower still, as Si₃N₄'s was at 100 K.", "at_300_k_w_per_m_k": 0.599, "along_x_y_and_z_at_300_k_w_per_m_k": [0.561, 0.604, 0.63], "by_temperature_w_per_m_k": {"100 K": 0.316, "150 K": 0.418, "200 K": 0.496, "250 K": 0.554, "300 K": 0.599, "400 K": 0.658, "500 K": 0.694, "600 K": 0.716}}, "dielectric_response": {"method": "Perturbation theory in r²SCAN+rVV10 by our DFT code, on a shifted 2×2×2 mesh, with the ions' part from the harmonic modes at Γ. One soft mode can dominate that part in a cell.", "known_error": "These weren't themselves checked against measurements. In 356 oxide cells both constants were a median 2% above those of a method in VASP, whose static constant erred by about 25% against measured oxides. That one was 1.6 to 1.8 times too high for five of nine films with much La or Zr, and only 0.4 to 0.6 of the four highest measured constants, those of Nb₂O₅, SrTa₂O₆, LaLuO₃ and a bismuth borate.", "electronic_dielectric_constant": 3.76, "static_dielectric_constant": 13.6, "mean_born_charges_e": {"Hf": 5.02, "O": -2.28, "Si": 3.74, "Ta": 5.57}}, "run_times": ["r²SCAN+rVV10 relaxation, perturbation theory with a field and Allen–Feldman sums in our DFT code (97 atoms): 639 s on 16 vCPUs (AMD EPYC)."]}